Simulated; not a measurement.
{"formula": "MgSeO3·2H2O", "space_group": "P2_1/c", "property": "dielectric response", "method": {"name": "r²SCAN perturbation theory, at 0 K", "program": "dft"}, "notes": ["Harmonic stretches of bonds to H lie several per cent above the real ones.", "Any group that turns in the real crystal, and would add to the static permittivity, is held here in one orientation.", "The indices and the reflectance, at normal incidence, hold well below the gap and above the vibrations, and the polarisability is by Clausius and Mossotti's relation. A single permittivity is a mean over directions, and the single index and the reflectance follow from the mean electronic permittivity. The principal indices are listed lowest first, and the birefringence is their spread.", "Tensors have x along a and y in the plane of a and b, and a Born tensor is that of the atom at its site's listed position, with a row for each direction of the field. An element's sites are numbered in the structure's order.", "The listed frequencies are harmonic, at Γ and transverse, with each degenerate set given once. Stability away from Γ wasn't calculated.", "The remaining notes are on the crystal's structure and ground state.", "The gap in r²SCAN is typically 20 to 30% too narrow, by our tests."], "values": {"static_permittivity": 5.86, "electronic_permittivity": 2.69, "ionic_permittivity": 3.17, "refractive_index": 1.64, "principal_refractive_indices": [1.601, 1.654, 1.663], "birefringence": 0.062, "reflectance_below_the_gap": 0.059, "electronic_polarisability_Å3_per_formula_unit": 9.16, "static_permittivity_tensor": [[5.78, 0, 0.6], [0, 6.32, 0], [0.6, 0, 5.48]], "electronic_permittivity_tensor": [[2.74, 0, 0.06], [0, 2.74, 0], [0.06, 0, 2.59]], "born_charges_e": [{"site": "Mg", "mean": 2.23, "tensor": [[2.45, -0.03, 0.02], [-0.12, 2.08, -0.18], [0.01, 0.1, 2.16]]}, {"site": "H1", "mean": 0.62, "tensor": [[1.02, -0.12, -0.27], [-0.31, 0.43, 0.14], [-0.14, 0.04, 0.41]]}, {"site": "H2", "mean": 0.56, "tensor": [[0.69, -0.16, 0.09], [-0.18, 0.61, -0.08], [0.09, -0.07, 0.39]]}, {"site": "H3", "mean": 0.61, "tensor": [[0.57, 0.36, 0.1], [0.41, 0.91, 0.04], [0.03, -0.06, 0.35]]}, {"site": "H4", "mean": 0.65, "tensor": [[0.26, -0.02, 0.03], [-0.2, 0.94, 0.49], [-0.13, 0.55, 0.76]]}, {"site": "Se", "mean": 2.43, "tensor": [[2.68, 0.17, 0.3], [0.25, 2.37, -0.67], [0.37, -0.6, 2.24]]}, {"site": "O1", "mean": -1.63, "tensor": [[-1.4, -0.27, -0.05], [-0.35, -2.11, -0.32], [-0.25, -0.79, -1.37]]}, {"site": "O2", "mean": -1.59, "tensor": [[-2.07, -0.26, 0.65], [-0.65, -1.44, 0.48], [0.47, 0.19, -1.26]]}, {"site": "O3", "mean": -1.13, "tensor": [[-1.36, 0.04, 0.11], [0.19, -1.08, -0.01], [0.02, 0.05, -0.97]]}, {"site": "O4", "mean": -1.22, "tensor": [[-1.04, -0.1, -0.12], [-0.02, -1.48, -0.16], [0.01, -0.16, -1.16]]}, {"site": "O5", "mean": -1.53, "tensor": [[-1.81, 0.18, -0.85], [-0.07, -1.22, 0.23], [-0.48, 0.4, -1.55]]}], "infrared_active_frequencies_cm-1": [85, 112, 122, 139, 142, 157, 158, 161, 175, 194, 201, 208, 214, 226, 233, 239, 244, 264, 264, 288, 308, 312, 337, 352, 357, 368, 379, 430, 435, 448, 457, 497, 508, 545, 551, 660, 665, 695, 704, 712, 726, 732, 747, 779, 788, 813, 823, 858, 886, 949, 954, 1624, 1628, 1653, 1659, 3202, 3212, 3382, 3389, 3419, 3424, 3597, 3608], "permittivity_that_each_adds": [0.16, 0.01, 0.0, 0.07, 0.13, 0.02, 0.05, 0.01, 0.01, 0.18, 0.03, 0.09, 0.07, 0.0, 0.06, 0.01, 0.07, 0.03, 0.03, 0.06, 0.27, 0.1, 0.17, 0.16, 0.03, 0.03, 0.0, 0.08, 0.0, 0.02, 0.04, 0.12, 0.25, 0.08, 0.03, 0.09, 0.02, 0.11, 0.08, 0.03, 0.12, 0.0, 0.03, 0.01, 0.02, 0.01, 0.02, 0.05, 0.0, 0.01, 0.0, 0.01, 0.01, 0.0, 0.0, 0.01, 0.02, 0.0, 0.02, 0.0, 0.01, 0.0, 0.01], "other_optical_frequencies_cm-1": [82, 99, 106, 115, 127, 132, 143, 146, 164, 173, 175, 191, 193, 199, 205, 223, 235, 236, 244, 254, 258, 266, 278, 288, 315, 339, 350, 351, 376, 379, 426, 439, 483, 483, 490, 496, 572, 585, 653, 658, 702, 715, 727, 738, 744, 759, 767, 826, 828, 829, 902, 915, 942, 944, 1637, 1649, 1658, 1659, 3196, 3216, 3383, 3388, 3414, 3421, 3599, 3607], "highest_polar_longitudinal_frequency_cm-1": 3620}, "structure": {"cell": {"a": 6.476, "b": 8.741, "c": 9.217, "beta": 125.24}, "sites": [["Mg", "4e", 0.1669, 0.1384, 0.0166], ["H", "4e", 0.0764, 0.1291, 0.6416], ["H", "4e", 0.298, 0.0688, 0.6294], ["H", "4e", 0.3137, -0.017, 0.2998], ["H", "4e", 0.435, 0.147, 0.3742], ["Se", "4e", 0.2336, 0.6538, 0.337], ["O", "4e", 0.0908, 0.6715, 0.7632], ["O", "4e", 0.136, 0.5942, 0.4652], ["O", "4e", 0.1607, 0.1422, 0.5818], ["O", "4e", 0.4116, 0.0645, 0.292], ["O", "4e", 0.4622, 0.2014, 0.0044]], "relaxed_in": "r²SCAN", "starting_structure": "a measured one from the Crystallography Open Database"}, "ground_state": {"method": "r²SCAN", "program": "dft", "energy_above_hull_meV_per_atom": 0, "magnetic_order": "none"}, "notes_on_the_results": {"notes": ["Of the 3.17 that the ions add to the mean permittivity, 0.27 comes from the vibration at 308 cm⁻¹ (kinetic energy 58% O and 37% Mg). The lowest vibration that adds 0.1 or more is at 85 cm⁻¹ (45% O, 40% Se and 14% Mg), and adds 0.16. The polar vibrations' mean frequency, weighted by what each adds and taken over inverse squares, is 229 cm⁻¹.", "The lowest optical vibration's kinetic energy is 52% Se and 37% O, and the highest one's 94% H.", "The structure's symmetry forbids piezoelectricity."], "on_the_method": {"known_error": "In our tests against measurements, in r²SCAN, electronic permittivities of main-group and closed-shell compounds were typically 4% too high (65 crystals), and static ones under 20 were 4% off (85, mostly measured at room temperature), but no tested crystal was molecular or hydrogen-bonded."}}, "run_times": {"this_property": ["r²SCAN DFPT Γ-point phonons, permittivity and Born charges with their ground state (44 atoms, 24 k-points, further k-points of its own for the field's response): 7 s on one H100 GPU."]}}